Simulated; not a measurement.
{"material": "amorphous Al₄₇Si₃₃Sr₂₀ oxide", "family": "silicate glasses and oxynitrides", "design": {"base": "Al", "second": "Si", "second_percent": 33, "third": "Sr", "third_percent": 20, "fourth": null, "fourth_percent": 0, "nitrogen": 0}, "nominal_atomic_percent": {"Al": 18.32, "O": 61.01, "Si": 12.87, "Sr": 7.8}, "method": "One cell of this glass, which learned potentials quenched from the melt and DFT then relaxed. One cell's values scatter about the glass's. Springs kept the hot anions from pairing. So fast a quench leaves more disorder than a real glass has, and the composition may really crystallise or unmix. VASP then calculated the cells in r²SCAN+rVV10 at one k-point, without spin. A cell counts as relaxed if no force is over 0.15 eV/Å. A learned potential proposes how the ions follow a strain or a field, and directions in which it slides are pinned. That can leave one cell's modulus a fifth too high. The moduli are Voigt's averages, an upper bound. Neighbours are counted within 1.32 times the cation's usual distance to its three nearest anions, and their means are over the cations. The mean bond length averages each kind of bond's median. The formation energy is from the elements' crystals and molecules, whose runs had their own cutoff and k-meshes, with no correction. The electrons' responses are plain r²SCAN's. The spectrum is of independent electrons on a finer mesh, with the empty bands raised by HSE06's shift. Tauc's line is fitted where α is 30,000 to 200,000 per cm, and no gap is given where it ends well below the cells' lowest transitions. The index is at 633 nm, from ε∞ in a finite field, with that spectrum's dispersion.", "check_against_measurements": {"summary": "Against measurements on dense films and bulk glasses of oxides and oxynitrides, this method's mean error, and its root-mean-square error in a change, were: density 1% low and 5% (45 cases); Young's modulus 18% low and 21% (29 cases); index 1% high and 3% (34 cases); dielectric constant κ 3% low and 37% (76 cases); Tauc gap 13% low and 23% (31 cases, and 1 with no value). Over amorphous materials of all sorts, they were 1% high and 2% for 50 bond lengths, and 1% high and 13% for 53 coordination numbers. No formation energy or thermal conductivity was compared.", "properties": {"density": {"bar": "met", "least_change_taken_as_resolved": "12%"}, "Young's modulus": {"bar": "missed, with an error in a change of 21% (23% among films), against a bar of 11% and 64% for predicting no change", "least_change_taken_as_resolved": "26%"}, "refractive index": {"bar": "missed, with an error in a change of 4.1% among films, against a bar of 3.5% and 19% for predicting no change", "least_change_taken_as_resolved": "7%"}, "dielectric constant κ": {"bar": "missed, with an error in a change of 37% (45% among films), against a bar of 15% and 90% for predicting no change", "least_change_taken_as_resolved": "45%"}, "Tauc gap": {"bar": "missed, with an error in a change of 23%, against a bar of 9% and 39% for predicting no change", "least_change_taken_as_resolved": "26%"}, "mean bond length": {"bar": "missed, with an error in a change of 2.7% among films, against a bar of 2% and 22% for predicting no change", "least_change_taken_as_resolved": "4%"}, "mean coordination number": {"bar": "missed, with an error in a change of 13% (15% among films), against a bar of 10% and 69% for predicting no change", "least_change_taken_as_resolved": "17%"}}}, "atoms_in_the_cell": {"Al": 18, "O": 61, "Si": 13, "Sr": 8}, "density_g_per_cm3": 2.864, "youngs_modulus_gpa": 75.607, "mean_coordination": 4.615, "mean_bond_length_angstrom": 1.975, "formation_energy_ev_per_atom": -3.174, "bulk_modulus_gpa": 44.579, "shear_modulus_gpa": 31.054, "failures": [], "structure_from_the_learned_potential": {"cubic_cell_side_angstrom": 11.367, "positions_angstrom": {"Al": [[8.987, 5.601, 5.834], [4.917, 9.713, 2.501], [2.532, 4.801, 7.633], [5.093, 3.987, 1.068], [0.287, 3.388, 6.235], [6.24, 6.792, 6.619], [0.955, 5.545, 10.024], [0.712, 2.844, 3.557], [11.36, 6.366, 7.33], [6.912, 3.743, 10.334], [1.975, 7.09, 0.763], [8.871, 8.639, 11.168], [8.66, 8.444, 5.504], [7.028, 6.862, 9.588], [0.131, 5.077, 1.995], [9.349, 4.749, 8.938], [9.399, 3.564, 3.58], [1.309, 11.084, 8.94]], "O": [[4.909, 10.148, 6.734], [1.063, 3.71, 9.716], [10.633, 6.37, 2.727], [0.194, 10.447, 7.782], [5.55, 5.64, 1.379], [5.173, 3.699, 10.711], [5.528, 7.923, 5.48], [4.101, 5.297, 3.865], [7.714, 0.337, 8.117], [2.96, 11.258, 8.332], [0.884, 7.879, 7.281], [10.806, 5.814, 8.961], [2.467, 6.583, 2.399], [2.985, 3.071, 7.589], [11.207, 2.371, 7.548], [10.729, 3.563, 2.395], [10.053, 9.066, 6.337], [5.854, 6.965, 8.278], [8.54, 4.843, 4.347], [5.715, 10.668, 1.275], [0.933, 4.89, 6.888], [5.599, 10.192, 4.088], [7.687, 0.956, 0.987], [7.755, 5.183, 9.664], [1.15, 9.617, 5.32], [3.622, 7.172, 0.107], [1.645, 9.917, 10.168], [7.442, 9.64, 5.946], [0.707, 1.205, 9.667], [1.184, 7.397, 10.328], [5.278, 8.04, 2.084], [6.097, 7.442, 10.928], [9.881, 3.155, 9.547], [8.956, 7.824, 1.312], [7.883, 10.075, 11.044], [5.756, 2.628, 2.011], [8.579, 7.78, 3.88], [9.097, 4.507, 7.208], [7.978, 6.975, 6.335], [8.208, 2.462, 3.034], [1.705, 2.765, 5.35], [7.624, 3.54, 0.558], [1.52, 1.501, 2.937], [5.99, 5.269, 5.715], [3.512, 0.899, 5.978], [8.458, 7.83, 9.648], [7.049, 2.622, 8.993], [1.457, 4.525, 3.279], [3.42, 3.998, 1.651], [3.516, 5.55, 6.423], [10.527, 6.396, 5.806], [4.311, 3.21, 5.305], [6.065, 0.479, 10.33], [10.636, 3.015, 4.832], [5.158, 1.134, 8.01], [2.507, 5.673, 9.087], [1.13, 8.631, 1.063], [0.935, 5.514, 0.499], [3.34, 10.36, 2.618], [10.483, 9.251, 10.671], [10.763, 8.888, 3.212]], "Si": [[3.109, 2.455, 6.094], [0.003, 2.6, 9.186], [0.657, 8.864, 10.887], [9.751, 7.783, 2.713], [5.878, 9.519, 5.51], [4.491, 4.841, 5.373], [6.845, 11.141, 0.266], [0.291, 9.304, 6.612], [4.145, 0.088, 7.267], [7.365, 2.379, 1.669], [2.931, 5.076, 2.74], [5.114, 7.102, 0.768], [6.551, 1.08, 8.903]], "Sr": [[8.71, 2.179, 6.972], [3.948, 1.202, 3.083], [9.074, 9.851, 8.48], [3.484, 7.87, 9.095], [0.995, 7.358, 4.364], [6.652, 6.388, 3.441], [3.288, 2.371, 9.907], [1.065, 10.512, 2.901]]}}, "structure_relaxed_by_dft": {"cubic_cell_side_angstrom": 11.359, "positions_angstrom": {"Al": [[8.995, 5.61, 5.83], [4.89, 9.693, 2.471], [2.536, 4.806, 7.637], [5.074, 3.968, 1.059], [0.281, 3.408, 6.248], [6.228, 6.795, 6.598], [0.963, 5.548, 10.027], [0.748, 2.848, 3.579], [11.35, 6.382, 7.341], [6.89, 3.735, 10.301], [1.98, 7.088, 0.771], [8.866, 8.603, 11.151], [8.644, 8.453, 5.488], [7.015, 6.852, 9.565], [0.151, 5.064, 2.005], [9.339, 4.759, 8.939], [9.415, 3.565, 3.577], [1.295, 11.088, 8.942]], "O": [[4.858, 10.111, 6.717], [1.058, 3.719, 9.732], [10.634, 6.35, 2.731], [0.18, 10.476, 7.77], [5.539, 5.619, 1.376], [5.159, 3.675, 10.695], [5.488, 7.899, 5.445], [4.127, 5.246, 3.846], [7.73, 0.335, 8.09], [2.944, 11.261, 8.338], [0.86, 7.91, 7.305], [10.797, 5.821, 8.973], [2.483, 6.58, 2.404], [2.978, 3.07, 7.616], [11.201, 2.386, 7.559], [10.751, 3.545, 2.398], [10.032, 9.099, 6.313], [5.84, 6.979, 8.259], [8.552, 4.844, 4.345], [5.703, 10.639, 1.248], [0.93, 4.903, 6.906], [5.519, 10.206, 4.078], [7.677, 0.943, 0.99], [7.732, 5.177, 9.639], [1.165, 9.628, 5.322], [3.623, 7.173, 0.113], [1.641, 9.905, 10.151], [7.394, 9.625, 5.905], [0.694, 1.211, 9.68], [1.193, 7.389, 10.333], [5.286, 8.023, 2.089], [6.105, 7.423, 10.922], [9.858, 3.165, 9.556], [8.963, 7.795, 1.305], [7.894, 10.053, 11.039], [5.745, 2.613, 2.005], [8.569, 7.779, 3.868], [9.114, 4.52, 7.205], [7.967, 6.981, 6.317], [8.213, 2.482, 3.011], [1.707, 2.796, 5.364], [7.611, 3.529, 0.531], [1.601, 1.531, 2.954], [6.0, 5.262, 5.709], [3.481, 0.893, 5.976], [8.45, 7.811, 9.625], [7.039, 2.616, 8.964], [1.469, 4.532, 3.295], [3.4, 3.995, 1.622], [3.508, 5.531, 6.402], [10.526, 6.421, 5.808], [4.335, 3.184, 5.331], [6.08, 0.455, 10.299], [10.642, 3.019, 4.835], [5.167, 1.103, 7.972], [2.509, 5.685, 9.085], [1.129, 8.626, 1.069], [0.951, 5.509, 0.511], [3.312, 10.344, 2.555], [10.473, 9.22, 10.653], [10.771, 8.868, 3.217]], "Si": [[3.102, 2.459, 6.115], [11.352, 2.611, 9.2], [0.659, 8.855, 10.884], [9.755, 7.763, 2.713], [5.827, 9.5, 5.484], [4.502, 4.821, 5.368], [6.844, 11.119, 0.254], [0.282, 9.326, 6.606], [4.12, 0.076, 7.259], [7.357, 2.378, 1.655], [2.939, 5.065, 2.732], [5.115, 7.088, 0.77], [6.551, 1.069, 8.871]], "Sr": [[8.719, 2.185, 6.968], [3.997, 1.138, 3.183], [9.091, 9.851, 8.488], [3.482, 7.892, 9.105], [1.03, 7.375, 4.367], [6.665, 6.356, 3.431], [3.222, 2.378, 9.976], [1.038, 10.544, 2.871]]}}, "run_times": ["melt and quench on the learned potential PET-MAD-S 1.6 (with VASP's single points, to correct its pressure), 6 runs (97 to 100 atoms): 6,417 to 7,114 s each on 4 vCPUs (AMD EPYC).", "r²SCAN+rVV10 relaxation in VASP, 6 runs (97 to 100 atoms): 245 to 1,339 s each on 16 vCPUs (AMD EPYC, Intel Xeon).", "r²SCAN response to a field in VASP, 4 runs (97 to 100 atoms): 1,261 to 1,835 s each on 16 vCPUs (AMD EPYC).", "r²SCAN+rVV10 force constants in VASP, 4 runs (97 to 100 atoms): 495 to 776 s each on 16 vCPUs (AMD EPYC, Intel Xeon).", "r²SCAN+rVV10 elastic constants in VASP, 6 runs (97 to 100 atoms): 726 to 1,930 s each on 16 vCPUs (AMD EPYC, Intel Xeon).", "HSE06 levels in VASP, 4 runs (97 to 100 atoms): 166 to 195 s each on 16 vCPUs (AMD EPYC).", "r²SCAN optical spectrum in VASP, 4 runs (97 to 100 atoms): 583 to 700 s each on 16 vCPUs (AMD EPYC).", "r²SCAN response to a field in VASP (again, by damped steps, as the Born charges had missed their sum rule) (97 atoms): 1,118 s on 16 vCPUs (Intel Xeon)."]}